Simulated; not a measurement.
{"formula": "TiNi4Pt3", "space_group": "I4/mmm", "property": "Bader charges", "method": {"name": "r²SCAN, with Bader's analysis of the density", "program": "our DFT code", "known_error": "In our tests on over 100 crystals, our DFT code's and VASP's mean charges of an element differed by 0.01 e in the median, and by about 0.3 e at most, in perchlorates, where our DFT code's match a calculation with all the electrons."}, "notes": ["Sites are numbered by element in the order of the structure's list, and are given only where an element's atoms differ by 0.05 e or more.", "A Bader charge is not an oxidation state: in a salt it's usually smaller, and in an alloy it also counts how the atoms share the space.", "Our own script averages the atoms' charges, and gives any maximum of the density on a bond between two like atoms of a non-metal or metalloid to those atoms.", "Electrons between the atoms, as in an electride, count as an atom's unless the density has a maximum there.", "The values leave out spin–orbit coupling."], "caution": "The crystal's structure or ground state is in some doubt; see the notes after the results.", "structure": {"cell": {"a": 3.771, "c": 14.446}, "sites": [["Ti", "2a", 0, 0, 0], ["Ni", "8g", 0, 0.5, 0.1227], ["Pt", "2b", 0, 0, 0.5], ["Pt", "4e", 0, 0, 0.2535]], "relaxed_in": "r²SCAN", "starting_structure": "a calculated one from the Alexandria database"}, "values": {"mean_charges_e": {"Ti": 1.54, "Ni": 0.08, "Pt": -0.62}, "charges_of_unlike_sites_e": {"Pt1": -1.06, "Pt2": -0.4}, "mean_basin_volumes_Å3": {"Ti": 8.9, "Ni": 10.8, "Pt": 16.8}}, "ground_state": {"method": "r²SCAN", "program": "our DFT code", "energy_above_hull_meV_per_atom": 87, "magnetic_order": "ferrimagnetic", "kind_of_order_is_decided_in_this_method": false}, "notes_on_the_results": {"notes": ["The remaining notes are on the crystal's structure and ground state.", "The magnetic order is undecided, since the lowest states are too close to rank with confidence. DFT often gives a metal weak moments that the real one lacks, so this one's may not be real."]}, "run_times": {"this_property": ["Our DFT code, r²SCAN single point with Bader charges (8 atoms, 1,024 k-points, spin-polarised): 1.7 min on 4 vCPUs (AMD EPYC)."]}}